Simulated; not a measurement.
{"formula": "SnO2", "space_group": "P4_2/mnm", "property": "a dopant's or impurity's charge states, levels and formation energy", "of": {"defect": "Ta on Sn's site"}, "series": ["Guests on Sn's site in SnO2 (P4_2/mnm)", "Ta on Sn's site in different crystals"], "results": {"r²SCAN": {"method": {"name": "r²SCAN supercell at one k-point, searched from several starting structures in PBEsol, corrected for its size, and set against HSE06's band edges, with the energies of the states that are stable or nearly so from a larger supercell of 144 atoms", "program": "VASP 6.6.1 for the supercells and the alignment of the band edges, and our DFT code for the host's permittivities, gap in HSE06 and competing phases, with our own scripts for the search, the relaxations and the size correction", "known_error": "As it's run here, against 33 measured levels of 4d and 5d metals on a site (21 in Si or Ge), this method was 0.18 eV off on average, or 14% of the gap (35% at worst), and mostly too high, where guessing mid-gap is 26% off. Any that it didn't find in the gap (5) count as at its edge. That passed our mark. As it's run here, 16 levels of single donors were 0.12 eV from measured ones on average, or 39% of their mean depth. It gave no value for 4 more, which may be the harder ones. The tests of the method as it's run here weren't blind: the calculation, and our rules for which values count, were refined after results on those cases had been seen, though nothing was fitted to them. With earlier builds and no larger supercell, a blind test missed our pass mark on 20 donors, whose depths were 0.15 eV from measured ones on average (75% of the mean depth). Formation energies were checked only for 8 interstitial 3d metals in Si, and were 0.43 eV (16%) from measured ones on average, and mostly too low.", "formation_energies": "They are VASP's, all lowered by 0.03 eV, which is our DFT code's difference from it on single points at a charge of +1, each with its own elements. That is because VASP's PAW files here are lighter."}, "values": {"host_band_gap_in_HSE06_eV": 2.85, "stable_charges": [1, 0], "further_charges_may_be_stable": true, "transition_levels": [{"charges": "+1/0", "rests_on": "a hydrogen-like model with r²SCAN's band mass", "above_valence_band_eV": 2.83, "below_conduction_band_eV": 0.02, "kind": "shallow donor"}], "formation_energy_with_fermi_level_at_valence_band_top_eV": {"+1": -2.78, "0": 0.04}, "formation_energy_with_fermi_level_in_mid_gap_eV": -1.36, "growth_for_these_energies": {"favours_the_defect": "most", "chemical_potentials_from_elements_at_0_K_eV": {"Ta": -3.92, "Sn": 0.0}, "in_equilibrium_with": ["solid SnTa₂O₆ from the Materials Project"]}}, "bader_charges": {"method": "Bader's partition of r²SCAN's density in our DFT code, on VASP's structures and spins, in units of e. They are usually much smaller than formal charges.", "by_the_cell's_charge": {"+1": {"guest": 3.1, "atom_that_it_replaces": 2.63, "nearest_neighbours": [{"element": "O", "count": 6, "mean_charge": -1.29, "in_the_perfect_crystal": -1.31}]}}}, "second_code": {"method": "Our DFT code repeated the stable states in r²SCAN as single points on VASP's structures and spins, with its own PAW files and its own energies of the elements. It then searched each for a lower electronic state, with the spin free and the atoms held. The structures, the band edges, any change in a larger supercell and any hydrogen-like estimate are taken from the first calculation, so those aren't checked.", "formation_energy_from_the_elements_in_mid_gap": {"VASP_eV": -5.26, "dft_eV": -5.28, "difference_as_percent": -0.5}, "search_by_charge": {"+1": "It found no state more than 0.05 eV lower."}}}, "HSE06": {"method": {"name": "HSE06 supercell at one k-point, with the atoms relaxed from where r²SCAN left them after a search in PBEsol, and corrected for its size, with r²SCAN's changes of energy in a larger supercell of 144 atoms", "program": "Our DFT code, after the semilocal runs in VASP 6.6.1, with our own scripts for the search, the relaxations and the size correction", "known_error": "As it's run here, against 33 measured levels of 4d and 5d metals on a site (21 in Si or Ge), this method was 0.12 eV off on average, or 10% of the gap (32% at worst), and mostly too high, where guessing mid-gap is 26% off. Any that it didn't find in the gap (6) count as at its edge. That passed our mark. As it's run here, 19 levels of single donors were 0.10 eV from measured ones on average, or 32% of their mean depth. It gave no value for 1 more, which may be the harder ones. The tests of the method as it's run here weren't blind: the calculation, and our rules for which values count, were refined after results on those cases had been seen, though nothing was fitted to them. With an earlier build of VASP, no larger supercell and the atoms held, a blind test missed our pass mark on 20 donors, whose depths were 0.13 eV from measured ones on average (59% of the mean depth)."}, "values": {"host_band_gap_eV": 2.86, "stable_charges": [1, 0], "further_charges_may_be_stable": true, "transition_levels": [{"charges": "+1/0", "rests_on": "a hydrogen-like model with r²SCAN's band mass", "above_valence_band_eV": 2.84, "below_conduction_band_eV": 0.03, "kind": "shallow donor"}]}}, "DD-RSH-CAM": {"method": {"name": "DD-RSH-CAM supercell at one k-point, with the atoms relaxed from where r²SCAN left them after a search in PBEsol, and corrected for its size, with r²SCAN's changes of energy in a larger supercell of 144 atoms", "program": "Our DFT code, after the semilocal runs in VASP 6.6.1, with our own scripts for the search, the relaxations and the size correction", "known_error": "As it's run here, against 31 measured levels of 4d and 5d metals on a site (21 in Si or Ge), this method was 0.17 eV off on average, or 13% of the gap (32% at worst), and mostly too high, where guessing mid-gap is 25% off. Any that it didn't find in the gap (6) count as at its edge. That passed our mark. It gave no value for 2 more. As it's run here, 20 levels of single donors were 0.15 eV from measured ones on average, or 50% of their mean depth, and mostly too deep. The tests of the method as it's run here weren't blind: the calculation, and our rules for which values count, were refined after results on those cases had been seen, though nothing was fitted to them. With an earlier build of VASP, no larger supercell and the atoms held, a blind test missed our pass mark on 17 donors, whose depths were 0.19 eV from measured ones on average (79% of the mean depth)."}, "values": {"host_band_gap_eV": 4.14, "stable_charges": [1, 0], "further_charges_may_be_stable": true, "transition_levels": [{"charges": "+1/0", "rests_on": "a hydrogen-like model with r²SCAN's band mass", "above_valence_band_eV": 4.12, "below_conduction_band_eV": 0.03, "kind": "shallow donor"}]}}}, "agreement": "The functionals r²SCAN, HSE06 and DD-RSH-CAM agree that this defect can turn positive (a donor level), and that it is stable at a charge of +1 and 0. A level counts here however deep it is, and needn't dope the crystal. Further charges may be stable in each. The one level that can be compared is (+1/0): r²SCAN, HSE06 and DD-RSH-CAM make it shallow by the same hydrogen-like model, and differ by 1% of the gap. These results aren't independent: the hybrids start from r²SCAN's structures and spins, or from each other's, and try no other charge, and r²SCAN takes HSE06's band edges.", "formation_energy_from_the_elements_in_mid_gap": {"about": "The guest comes from its element at 0 K, and any atom that it replaces returns to its own, so no compound limits their chemical potentials. The Fermi level is in the middle of HSE06's gap, and each method has its own lowest charge there. The elements have r²SCAN's structures and magnetic orders in each method, but for weak moments and moves worth under 0.05 eV, and any change that r²SCAN found in a larger supercell is added in each. Unless it's noted otherwise, the r²SCAN and rev-vdW-DF2 values are VASP's, shifted by our DFT code's difference from it on single points in r²SCAN. The HSE06 value comes from the same code and supercells as its levels, with no dispersion forces. The rev-vdW-DF2 value comes from single points in VASP on r²SCAN's structures and spins, at each charge within 0.5 eV of the lowest in r²SCAN. HSE06's and rev-vdW-DF2's formation energies haven't been checked against measurements. HSE06's value rests on elemental Ta, and a hybrid is poorly suited to a metal with partly filled d bands.", "r²SCAN": {"program": "VASP, shifted towards our DFT code", "charge": 1, "energy_eV": -5.28}, "HSE06": {"program": "our DFT code", "charge": 1, "energy_eV": -5.31, "by_charge_with_fermi_level_at_valence_band_top_eV": {"+1": -6.75}}, "rev-vdW-DF2": {"program": "VASP, shifted towards our DFT code", "charge": 1, "energy_eV": -5.19}, "agreement": {"on_the_sign": "they agree", "spread_eV": 0.12, "spread_as_percent_of_the_mean_size": 2}}, "explaining_quantities": {"about": "These are for the first supercell, and the charges that came out stable, except those whose energy is only an estimate. Each functional relaxes from the last one's structure, and stops once it's predicted to gain under 8 meV more (16 in r²SCAN, after its first step), so distances may be a few hundredths of an Å off its own minimum, or still the last one's. One k-point can split bonds that should be equal, by as much as 6% for a soft centre in a narrow gap, and so a splitting of that size doesn't show a real distortion. A guest's move off its site may be false too. Orbitals are Kohn–Sham ones at the supercell's one k-point, which misses the band edges, and count from that functional's own valence-band top with no correction for the cell's charge, so they aren't transition levels. The nearest atoms needn't all be bonded.", "host_band_edges_on_r²SCAN's_structure_with_the_mean_potentials_aligned": {"r²SCAN": {"valence_band_top_eV": 0.0, "conduction_band_bottom_eV": 1.8}, "HSE06": {"valence_band_top_eV": -0.92, "conduction_band_bottom_eV": 1.93}}, "host_static_permittivity_in_r²SCAN_principal_values": [9.6, 12.0, 12.0], "r²SCAN": {"moments_and_shares": "within VASP's atomic spheres", "nearest_atoms_of_the_replaced_atom_Å": {"O": [2.06, 2.06, 2.07, 2.07, 2.07, 2.07]}, "by_charge": {"+1": {"no_atom_moved_in_this_functional": true, "nearest_atoms_Å": {"O": [1.99, 1.99, 1.99, 1.99, 2.0, 2.01]}, "guest_off_its_site_Å": 0.0, "largest_move_of_a_host_atom_Å": 0.08, "the_cell's_moment_μB": 0, "highest_filled_orbital": {"eV": -0.19, "percent_on_the_guest": 0}, "lowest_empty_orbital": {"eV": 2.8, "percent_on_the_guest": 3}}}}, "HSE06": {"moments_and_shares": "Hirshfeld's and Voronoi's, in our DFT code", "nearest_atoms_of_the_replaced_atom_Å": {"O": [2.06, 2.06, 2.06, 2.06, 2.06, 2.06]}, "by_charge": {"+1": {"no_atom_moved_in_this_functional": true, "nearest_atoms_Å": {"O": [1.99, 1.99, 1.99, 1.99, 2.01, 2.01]}, "guest_off_its_site_Å": 0.0, "largest_move_of_a_host_atom_Å": 0.08, "the_cell's_moment_μB": 0, "highest_filled_orbital": {"eV": -0.18, "percent_on_the_guest": 0}, "lowest_empty_orbital": {"eV": 3.9, "percent_on_the_guest": 2}}}}, "DD-RSH-CAM": {"moments_and_shares": "Hirshfeld's and Voronoi's, in our DFT code", "nearest_atoms_of_the_replaced_atom_Å": {"O": [2.06, 2.06, 2.06, 2.06, 2.07, 2.07]}, "by_charge": {"+1": {"nearest_atoms_Å": {"O": [1.99, 1.99, 1.99, 1.99, 2.01, 2.01]}, "guest_off_its_site_Å": 0.0, "largest_move_of_a_host_atom_Å": 0.08, "the_cell's_moment_μB": 0, "highest_filled_orbital": {"eV": -0.17, "percent_on_the_guest": 0}, "lowest_empty_orbital": {"eV": 5.25, "percent_on_the_guest": 1}}}}}, "structure": {"host": {"relaxed_in": "r²SCAN", "relaxed_by": "our DFT code", "cell": {"a": 4.759, "c": 3.201}, "sites": [["Sn", "2a", 0, 0, 0], ["O", "4f", 0.3059, 0.3059, 0]], "starting_structure": "a measured one from the Crystallography Open Database"}, "defect_in_r²SCAN": {"supercell_vectors_Å": [[9.519, 0.0, 0.0], [0.0, 9.519, 0.0], [0.0, 0.0, 9.603]], "the_16_nearest_atoms_from_the_guest_by_charge_Å": {"+1": [["O", -0.91, 0.9, 1.52], ["O", 0.91, -0.91, 1.52], ["O", 0.91, -0.91, -1.52], ["O", -0.91, 0.9, -1.53], ["O", 1.42, 1.42, 0.0], ["O", -1.42, -1.42, 0.0], ["Sn", 0.0, 0.0, 3.21], ["Sn", 0.0, 0.0, -3.21], ["O", -1.46, 3.3, 0.0], ["O", -3.31, 1.46, 0.0], ["O", 1.46, -3.31, 0.0], ["O", 3.31, -1.46, 0.0], ["Sn", 2.39, 2.39, 1.6], ["Sn", -2.39, -2.39, 1.6], ["Sn", 2.39, 2.39, -1.6], ["Sn", -2.39, -2.39, -1.6]]}}}, "notes": {"on all the methods": ["Charges from +1 to −1 were calculated, in a supercell of 72 atoms whose images lie 9.5 Å apart. There, at one mean-value k-point, away from Γ, VASP relaxed 14 defect structures with PBEsol, and then, with r²SCAN, the best at each charge that the defect held. A relaxation stops, often at its first step in the second functional, once it is predicted to gain under 4 meV more in the first or 8 meV in the second (16 after its first step), and that gain is counted. One that runs out of steps may have up to 50 meV left. The size correction (after Kumagai and Oba) uses a static permittivity of 9.6 to 12.0 by axis. Of the structures in PBEsol, 4 began from random distortions, at a charge of +1. Where PBEsol left other forms near the best there, the lowest few were relaxed in r²SCAN too. That stage found no clearly lower state that is counted.", "At a charge of +1, it has 6 O at 2.00 Å, where Sn had 6 O at 2.06 Å.", "Only the nearest neighbours are listed, so longer bonds may be left out.", "Every value leaves out spin–orbit coupling, which in r²SCAN hardly changes the host's gap. It is strong in the 5d shell of Ta, so any level or spin that involves that shell is less sure.", "The host was relaxed with its symmetry kept. On a coarser k-mesh that both codes took, VASP's gap with the supercell's PAW files differs from our DFT code's in HSE06 by −0.016 eV (−0.5%), and in DD-RSH-CAM by −0.038 eV (−0.9%).", "DD-RSH-CAM's share of exact exchange comes from the electronic permittivity in r²SCAN, and wasn't made self-consistent. Fitted to the screening in the random-phase approximation on r²SCAN's bands, its inverse range is 1.46 Å⁻¹.", "The search can still miss a lower structure. In 91 settled defects of a random sample, twelve further random starting structures at each charge that they held lowered the least energy at some Fermi level by over 0.1 eV in 11, in r²SCAN's first supercell. The median of those falls was 0.4 eV (17% of the gap), and the largest 1.9 eV. Counting unstable charges too, 27 of 424 states fell by over 0.1 eV. This record's values include no such further random structures.", "To scale any error here, 0.1 eV is 3.5% of this crystal's gap in HSE06. The tests and other runs of ours that the methods' notes cite mostly used earlier builds of the programs."], "on r²SCAN": ["Aligned by the mean electrostatic potential, HSE06's valence-band top lies 0.92 eV below r²SCAN's, and its conduction-band bottom 0.13 eV above r²SCAN's, whose gap is 1.80 eV with the supercell's settings. Unless it is said below, a deep level stays put while those edges move, so its depth changes by that edge's shift.", "With r²SCAN, VASP also relaxed the states that are stable or nearly so in a larger supercell, of 144 atoms whose images lie 13.5 Å apart, and corrected them likewise. That changed their energies by +0.03 eV at +1. The results include those changes, while the structures are the first cell's. Any other charge takes the change of the nearest one that was repeated. Counting from the valence-band top, the first cell alone gave (+1/0) shallow, about 0.025 eV from the conduction-band bottom by a hydrogen-like model.", "The level (+1/0) is shallow: no deeper state of its electron was found by a search that began in PBEsol, and a hydrogen-like model with a calculated band mass of 0.22 free-electron masses binds it by roughly 0.025 eV.", "Where Ta has a partly filled d or f shell, its levels are less sure, since r²SCAN misplaces such a shell. At a charge of −1 the extra electrons spread widely from each of the search's usual starting structures that settled in PBEsol, whose conduction band lies too low. So four distorted starting structures were relaxed again at a k-point where that band lies 1.65 eV higher. None gave a settled structure with those electrons localised in the gap. A DX centre isn't ruled out.", "O₂ is taken as no richer than at 1000 K and 1 bar, and all else is at 0 K. With the Fermi level less than 2.78 eV above the valence-band top its energy is below zero, so it would form until it had pushed the Fermi level back.", "HSE06 often makes so wide a gap too narrow, by a few tenths of an eV or, in the widest, by over 2 eV, so levels may lie further from one edge or both than is given, and one just inside the true gap may be missed. The edges' error also passes into the formation energies of charged states, and of those with a shallow or localised carrier.", "The chemical potentials rest on energies at 0 K in r²SCAN, by our DFT code, of the elements, the host and any competing phases, each relaxed within its symmetry and searched for lower magnetic states in small cells. Those phases were picked from lists of known and predicted crystals by earlier calculations and learned potentials' estimates, so one may have been missed. Unmeasured cells that seem to be only the host with a little of the guest weren't counted.", "The formation energy depends only on the difference between the two chemical potentials, and other pairs may give the same."], "on HSE06": ["Our DFT code then relaxed the perfect cell and two of the defect's structures in HSE06, on the same lattice. The perfect cell's atoms hardly moved. The valence-band top and the gap of 2.86 eV are HSE06's by our DFT code for the crystal's own cell, whose atoms were relaxed likewise, but on a k-mesh and with its symmetry kept. That widened the gap by 0.01 eV.", "At each structure's end our DFT code searched for a lower electronic state, with the net spin free. The atoms were held in that search, so it can miss a state that is lower only once they have moved. For the states that count it found none more than 0.03 eV lower.", "With r²SCAN, VASP also relaxed the states that are stable or nearly so in a larger supercell, of 144 atoms whose images lie 13.5 Å apart, and corrected them likewise. That changed their energies by +0.03 eV at +1. HSE06 wasn't run in that cell, and its energies at those charges are given the same changes. Any other charge takes the change of the nearest one that was repeated.", "As the Fermi level rises through the gap, the defect's charge goes from +1 to 0. (+1/0) is shallow: no deeper state of its electron was found, and a hydrogen-like model with a calculated band mass of 0.22 free-electron masses binds it by roughly 0.025 eV. No negative state was found to be stable in the gap.", "Counting from the valence-band top, the study from r²SCAN's energies, in HSE06's gap of 2.85 eV on r²SCAN's structure, has (+1/0) shallow, about 0.025 eV from the conduction-band bottom by a hydrogen-like model.", "In HSE06 some of the charge is in a band at a charge of 0, so that state is left out.", "The defect's own relaxation in HSE06 gained 0.00 eV at +1.", "Where Ta has a partly filled d or f shell, its levels are less sure, since its starting structures and spins come from semilocal functionals, and a hybrid too can misplace such a shell. At a charge of −1 the extra electrons spread widely from each of the search's usual starting structures that settled in PBEsol, whose conduction band lies too low. So four distorted starting structures were relaxed again at a k-point where that band lies 1.65 eV higher. None gave a settled structure with those electrons localised in the gap. A DX centre isn't ruled out.", "These further numbers aren't settled. A state at a charge of 0 isn't counted, since some of the charge is in a band. If it is counted, then by HSE06's own states, at +1 and 0, (+1/0) lies 0.78 eV inside the conduction band. The energy of so spread an electron depends on the cell. At its one k-point, the perfect crystal's lowest empty level lies 1.00 eV above the conduction-band bottom, and the electron gains up to 0.15 eV by exchange with itself.", "A shallow level's depth isn't the hybrid's own, since the model takes the mass and permittivity that the study in r²SCAN used. HSE06 often makes so wide a gap too narrow, by a few tenths of an eV or, in the widest, by over 2 eV, so levels may lie further from one edge or both than is given, and one just inside the true gap may be missed."], "on DD-RSH-CAM": ["Our DFT code then relaxed the perfect cell and two of the defect's structures in DD-RSH-CAM, on the same lattice. The perfect cell's atoms moved by up to 0.01 Å, which gained 0.02 eV, and the defect's structures were given the same moves beforehand. The valence-band top and the gap of 4.14 eV are DD-RSH-CAM's by our DFT code for the crystal's own cell, whose atoms were relaxed likewise, but on a k-mesh and with its symmetry kept. That widened the gap by 0.02 eV. DD-RSH-CAM's share of exact exchange falls from 100% at short range to 24% at long range, which is the inverse of the crystal's electronic permittivity, and is half way between at 0.3 Å.", "At each structure's end our DFT code searched for a lower electronic state, with the net spin free. The atoms were held in that search, so it can miss a state that is lower only once they have moved. For the states that count it found none more than 0.03 eV lower.", "With r²SCAN, VASP also relaxed the states that are stable or nearly so in a larger supercell, of 144 atoms whose images lie 13.5 Å apart, and corrected them likewise. That changed their energies by +0.03 eV at +1. DD-RSH-CAM wasn't run in that cell, and its energies at those charges are given the same changes. Any other charge takes the change of the nearest one that was repeated.", "As the Fermi level rises through the gap, the defect's charge goes from +1 to 0. (+1/0) is shallow: no deeper state of its electron was found, and a hydrogen-like model with a calculated band mass of 0.22 free-electron masses binds it by roughly 0.025 eV. No negative state was found to be stable in the gap.", "Counting from the valence-band top, the study from r²SCAN's energies, in HSE06's gap of 2.9 eV, has (+1/0) shallow, about 0.025 eV from the conduction-band bottom by a hydrogen-like model.", "In DD-RSH-CAM some of the charge is in a band at a charge of 0, so that state is left out.", "The defect's own relaxation in DD-RSH-CAM gained 0.00 eV at +1.", "Where Ta has a partly filled d or f shell, its levels are less sure, since its starting structures and spins come from semilocal functionals, and a hybrid too can misplace such a shell. At a charge of −1 the extra electrons spread widely from each of the search's usual starting structures that settled in PBEsol, whose conduction band lies too low. So four distorted starting structures were relaxed again at a k-point where that band lies 1.65 eV higher. None gave a settled structure with those electrons localised in the gap. A DX centre isn't ruled out.", "These further numbers aren't settled. A state at a charge of 0 isn't counted, since some of the charge is in a band. If it is counted, then by DD-RSH-CAM's own states, at +1 and 0, (+1/0) lies 0.53 eV inside the conduction band. The energy of so spread an electron depends on the cell. At its one k-point, the perfect crystal's lowest empty level lies 1.07 eV above the conduction-band bottom, and the electron gains up to 0.45 eV by exchange with itself.", "A shallow level's depth isn't the hybrid's own, since the model takes the mass and permittivity that the study in r²SCAN used. In our tests on oxides of Zn, Cd or main-group metals, DD-RSH-CAM's gap was usually wider than the measured one, in nine of them by 0.7 eV on average. So this gap may be too wide, and levels may lie nearer one edge or both than is given."]}, "run_times": ["HSE06 single point, with a search for lower states, in our DFT code (72 atoms): 282 s on 8 vCPUs (AMD EPYC).", "HSE06 relaxation, with a search for lower states, in our DFT code (72 atoms): 135 s on 8 vCPUs (AMD EPYC).", "HSE06 band edges of the host in our DFT code (6 atoms): 7 s on 16 vCPUs (AMD EPYC).", "HSE06 relaxation of the host's own cell in our DFT code (6 atoms): 16 s on 8 vCPUs (AMD EPYC).", "HSE06 band edges of the host in our DFT code (6 atoms): 15 s on 8 vCPUs (AMD EPYC).", "HSE06 relaxation, with a search for lower states, in our DFT code, 2 runs (72 atoms): 14 to 17 s each on one H200.", "DD-RSH-CAM single point, with a search for lower states, in our DFT code (72 atoms): 334 s on 8 vCPUs (AMD EPYC).", "DD-RSH-CAM relaxation, with a search for lower states, in our DFT code (72 atoms): 217 s on 8 vCPUs (AMD EPYC).", "DD-RSH-CAM band edges of the host in our DFT code (6 atoms): 11 s on 16 vCPUs (AMD EPYC).", "DD-RSH-CAM relaxation of the host's own cell in our DFT code (6 atoms): 16 s on 8 vCPUs (AMD EPYC).", "DD-RSH-CAM band edges of the host in our DFT code (6 atoms): 15 s on 8 vCPUs (AMD EPYC).", "DD-RSH-CAM relaxation, with a search for lower states, in our DFT code, 2 runs (72 atoms): 27 to 44 s each on one H200.", "HSE06 single point of a reference in our DFT code, 2 runs (1 to 2 atoms): 22 to 27 s each on 8 vCPUs (AMD EPYC).", "r²SCAN single point, with a search for lower states, in our DFT code, 2 runs (72 atoms): 32 to 52 s each on 8 vCPUs (AMD EPYC).", "r²SCAN single point of a reference in our DFT code, 2 runs (1 to 2 atoms): 3 to 4 s each on 8 vCPUs (AMD EPYC)."]}